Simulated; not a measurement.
{"title": "Pt dissolved in CuAl₂", "series": ["Guests in CuAl₂, on the Al site", "Guests in CuAl₂, on the Cu site", "Pt in intermetallic compounds, on a host atom's site"], "method": "Plane-wave PAW DFT in our DFT code, in a neutral periodic cell of the ideal crystal, of fixed size, at 0 K, with no zero-point energy or spin–orbit coupling. The learned potential PET-MAD-S 1.6 proposed starting structures, and gives none of the values. r²SCAN relaxed them with quicker settings: a 2×2×2 k-mesh, a smearing of 0.2 eV, coarser grids, larger cores for a host's late metals, and plane waves that fade out around 390 eV. r²SCAN's energies are single points at those structures, on a 6×6×5 mesh (interpolated from a coarser one) with that cutoff at 570 eV and a search for lower electronic and magnetic states, and are extrapolated from a smearing of 0.1 eV to none. PBEsol, RPBE and optB86b-vdW gave single points on the coarse mesh, with spin only where r²SCAN has moments and with those structures stretched to each one's own lattice, and take r²SCAN's correction for the mesh.", "definitions": "A solution energy is that of putting one guest atom in the crystal, and is positive where that costs energy. The guest comes from face-centred cubic Pt. A removed host atom goes to a reservoir at either of two limits. Each is where the host meets that pure element (face-centred cubic Cu; face-centred cubic Al) or, if that comes first, where the other element's vacancies cost nothing. Each method has its own limits, which are named as in r²SCAN. These are outer bounds, which ignore antisites, the host's other compounds and any that the guest would form. A relaxation volume is by how much the defect would swell the crystal at a fixed shape (which the bulk modulus also assumes), from the cell's pressure. The strain energy is roughly what that swelling would take off the solution energy, and hasn't been taken off. A route's highest saddle includes the making of any vacancy, and so is its activation energy in equilibrium, along its easiest direction. Routes and sites that aren't listed aren't compared, and may be lower.", "known_errors": "These solution energies haven't been checked against measurements. In compounds, activation energies were on average 51% off the measured ones, and 9 of 10 were too high. That misses our mark for the values. In tests, a final mesh 1.6 times as dense moved 9 solution energies by 0.03 eV on average (0.9% of their size, and 0.06 eV at most). Cells of twice the size moved 15 solution energies by 0.05 eV on average (1.4% of their size, and 0.19 eV at most). VASP in our DFT code's place moved 9 solution energies by 0.01 eV on average (0.3% of their size, and 0.03 eV at most).", "doubts": ["Some of these results are doubtful; see the notes after them."], "host": {"name": "CuAl₂", "structure": "the θ phase", "space_group": "I4/mcm (140)", "r²SCAN lattice constants, Å": [6.001, 6.001, 4.801], "r²SCAN bulk modulus, GPa": 114, "supercell": "96 sites, at least 12 Å from their images", "formation energy, eV per atom": {"r²SCAN": -0.16, "PBEsol": -0.17, "RPBE": -0.15, "optB86b-vdW": -0.16}, "r²SCAN mean Bader charges, e": {"Cu": -2.1, "Al": 1.05}, "r²SCAN chemical potentials, in eV from the pure elements'": {"Cu-rich": {"Cu": 0.0, "Al": -0.24}, "Al-rich": {"Cu": -0.48, "Al": 0.0}}}, "sites": {"on the Cu site": {"solution energy, eV": {"against pure Cu": {"r²SCAN": -1.77, "PBEsol": -1.67, "RPBE": -1.7, "optB86b-vdW": -1.68}, "Cu-rich": {"r²SCAN": -1.77, "PBEsol": -1.67, "RPBE": -1.7, "optB86b-vdW": -1.68}, "Al-rich": {"r²SCAN": -2.24, "PBEsol": -2.19, "RPBE": -2.15, "optB86b-vdW": -2.16}}, "agreement": "r²SCAN, PBEsol, RPBE and optB86b-vdW put its value against pure Cu from -1.77 to -1.67 eV, a spread of 6% of r²SCAN's value.", "in r²SCAN": {"guest's nearest atoms' distances, Å": {"Cu": [2.5, 2.5], "Al": [2.58, 2.58, 2.58, 2.58, 2.58, 2.58, 2.58, 2.58]}, "guest's Bader charge, e": -3.89, "guest's Bader volume, Å³": 31.5, "guest's moment, μB": 0.0, "relaxation volume, Å³": 5.7, "those distances in the perfect crystal, Å": {"Cu": [2.4, 2.4], "Al": [2.56, 2.56, 2.56, 2.56, 2.56, 2.56, 2.56, 2.56]}, "guest's distance from the site, Å": 0.0, "largest move of a host atom, Å": 0.1, "strain energy of the fixed cell, eV": 0.01, "atoms around the guest (x y z from it, Å)": "Cu 0.00 0.00 2.50; Cu 0.00 0.00 -2.50; Al -0.96 -2.06 -1.22; Al 0.96 2.06 -1.22; Al -2.06 -0.96 1.22; Al 2.06 0.96 1.22; Al 2.07 -0.94 -1.22; Al -2.07 0.95 -1.22; Al 0.94 -2.07 1.23; Al -0.94 2.07 1.22"}}, "on the Al site": {"solution energy, eV": {"against pure Al": {"r²SCAN": -0.9, "PBEsol": -0.74, "RPBE": -0.73, "optB86b-vdW": -0.71}, "Cu-rich": {"r²SCAN": -1.13, "PBEsol": -1.0, "RPBE": -0.96, "optB86b-vdW": -0.94}, "Al-rich": {"r²SCAN": -0.9, "PBEsol": -0.74, "RPBE": -0.73, "optB86b-vdW": -0.71}}, "agreement": "r²SCAN, PBEsol, RPBE and optB86b-vdW put its value against pure Al from -0.90 to -0.71 eV, a spread of 21% of r²SCAN's value.", "in r²SCAN": {"guest's nearest atoms' distances, Å": {"Al": [2.51, 2.75, 2.75, 2.94, 2.94, 2.94, 2.94, 3.15, 3.15], "Cu": [2.7, 2.7, 2.7, 2.7]}, "guest's Bader charge, e": -1.91, "guest's Bader volume, Å³": 25.0, "guest's moment, μB": 0.0, "relaxation volume, Å³": -2.7, "those distances in the perfect crystal, Å": {"Cu": [2.56, 2.56, 2.56, 2.56], "Al": [2.7, 2.85, 2.85, 3.07, 3.07, 3.07, 3.07, 3.19, 3.19, 3.19, 3.19]}, "guest's distance from the site, Å": 0.19, "largest move of a host atom, Å": 0.21, "strain energy of the fixed cell, eV": 0.0, "atoms around the guest (x y z from it, Å)": "Al -1.77 1.77 0.00; Cu 2.25 0.88 -1.19; Cu 2.25 0.88 1.19; Cu -0.89 -2.25 1.19; Cu -0.89 -2.25 -1.19; Al 1.13 -1.13 2.24; Al 1.13 -1.13 -2.24; Al 0.15 1.75 2.35; Al -1.76 -0.15 2.35; Al 0.15 1.75 -2.35; Al -1.76 -0.15 -2.35; Al 1.24 2.89 0.00; Al -2.90 -1.25 0.00; Al 3.11 -1.20 0.00; Al 1.20 -3.12 0.00"}}}, "compared": {"Cu-rich": {"lowest of these sites": {"r²SCAN": "Cu site", "PBEsol": "Cu site", "RPBE": "Cu site", "optB86b-vdW": "Cu site"}, "each route's highest saddle over the guest on its lowest site, eV": {"by Al vacancies": {"r²SCAN": 2.42, "PBEsol": 2.51, "RPBE": 2.28, "optB86b-vdW": 2.4}}}, "Al-rich": {"lowest of these sites": {"r²SCAN": "Cu site", "PBEsol": "Cu site", "RPBE": "Cu site", "optB86b-vdW": "Cu site"}, "each route's highest saddle over the guest on its lowest site, eV": {"by Al vacancies": {"r²SCAN": 3.38, "PBEsol": 3.55, "RPBE": 3.18, "optB86b-vdW": 3.35}}}}, "notes_on_the_results": {"doubts": ["The route by Al vacancies has doubts, which its own record lists."]}, "run_times": ["r²SCAN relaxation of the perfect supercell, in our DFT code (96 atoms): 31 s on 16 vCPUs (AMD EPYC).", "r²SCAN single points at the full cutoff, on the fine mesh with a search for lower electronic states, and on the coarse mesh, in our DFT code, 3 runs (96 atoms): 709 to 895 s each on 16 vCPUs (AMD EPYC, Intel Xeon).", "single points in PBEsol, RPBE, optB86b-vdW, in our DFT code, 3 runs (96 atoms): 126 to 130 s each on 8 vCPUs (AMD EPYC, Intel Xeon).", "relaxations of a reference crystal or molecule in each functional, in our DFT code, 8 runs (1 to 6 atoms): 6 to 212 s each on 8 vCPUs (AMD EPYC).", "a search for single sites' forms with the learned potential PET-MAD-S 1.6, which only proposes structures, 2 runs (96 atoms): 67 to 87 s each on 4 vCPUs (AMD EPYC).", "r²SCAN relaxations of one site, in our DFT code, 2 runs (96 atoms): 39 to 60 s each on 8 vCPUs (AMD EPYC, Intel Xeon)."]}